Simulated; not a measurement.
{"material": "ErAs on Si(111)", "family": "metallic compounds on silicon and germanium", "design": {"semiconductor": "Si", "face": "(111)", "contact": "ErAs"}, "name": "ErAs on Si(111)", "semiconductor": "Si", "semiconductor_face": "(111)", "contact": "ErAs", "contact_structure": "rock salt", "contact_space_group": "Fm-3m", "spin": "none, so any magnetic order is left out", "terminating_element": null, "segregated_element": null, "method": "Periodic cells of alternating semiconductor and contact, each with two interfaces and its own orientation of the contact, which takes the strain. The learned potential PET-MAD chose each cell's endings and arrangement. Our DFT code then relaxed all but the semiconductor's middle in r²SCAN (PAW, 480 eV). A barrier joins r²SCAN's Fermi level to the bulk's HSE06 band edges through the electrostatic potential in that middle, with spin–orbit coupling in the valence edge. It and the interface energy are means of the cell's two interfaces. The interface energy is against the bulk semiconductor and the strained contact, whose strain energy is the learned potential's, at the chemical potentials given, which are in the middle of any range that is left free, and against the pure element for any added atoms. That with no reservoir has each cell at the potentials that favour it least, of those that the two crystals allow. A relaxation has settled once its forces are under 0.12 eV/Å and the next step promises under 0.03 eV, or once they are under 0.35 eV/Å and two steps have gained under 0.03 eV.", "check_against_measurements": {"summary": "This method failed its comparison with measurements on such contacts. Against published barriers of 12 compound contacts on Si and Ge, half of them sputtered nitrides and most with one reading, it was 0.30 eV off (root mean square). The difference between two contacts was 0.36 eV off, which is worse than the 0.26 eV of predicting none, and had the right sign in only 7 of 18 pairs that differ by 0.2 eV or more. Three of the nitrides, including the worst miss, had an amorphous layer at the interface, which the calculation lacks, but it fails without them too. SiGe and interface energies are unchecked. So these values are this method's, and aren't known to be a real contact's.", "properties": {}}, "known_limit": "Where our DFT code holds a lanthanide's 4f shell in the core, it uses pslibrary's PAW files with an added f projector. That projector was set by agreement with VASP, so a repeat in VASP isn't wholly independent.", "notes": ["arsenic's chemical potential is against its layers as r²SCAN relaxed them, which lie much further apart than in grey arsenic", "the 4f electrons of Er are held in the core, as for a trivalent atom", "every interface is clean and at 0 K; the search lets the outer 3 to 4 Å of each crystal mix, which for a reactive metal can take up most or all of the contact, as that may be only 11 Å thick", "the search is short and can miss the lowest arrangement, and the barriers have no image lowering or band bending", "the k-mesh is shifted to leave out the zone's centre, so states at a band's very edge aren't sampled; a negative barrier means that the Fermi level lies in the band, and its size is rough", "VASP supplied the band edges' small steps from the k-mesh to the true extrema, and the spin–orbit shift", "the learned potential was given Y in place of Er"], "caution": "Some of these results are doubtful; see the notes after them.", "electron_barrier_eV": 0.05, "hole_barrier_eV": 1.07, "hse06_band_gap_eV": 1.12, "interface_energy_J_per_m2": 0.24, "interface_energy_with_no_reservoir_J_per_m2": 1.37, "values_are": "means over the cells", "cells_without_a_result": 0, "barrier_standard_error_eV": 0.1, "barrier_standard_error_is": "from the 0.14 eV by which such a contact's cells usually scatter", "chemical_potentials_against_the_elements_eV": {"Si": 0.0, "Er": -1.8, "As": -1.8}, "cells": [{"contact_face": "(111)", "contact_strains_percent": [-5.3, -5.3], "area_angstrom2": 38.4, "formula": "As12Er15Si48", "electron_barrier_eV": 0.07, "hole_barrier_eV": 1.05, "interface_energy_J_per_m2": 0.14, "k_mesh": [6, 6, 1], "largest_force_eV_per_angstrom": 0.096, "relaxation_settled": true, "thickest_mixed_layer_angstrom": 0.0, "contact_atoms": 27, "contact_atoms_over_3.6_angstrom_from_the_semiconductors": 21, "structure_from_the_learned_potential": {"lattice_angstrom": [[0.0, 6.662, 0.0], [-5.77, -3.331, 0.0], [-0.024, -2.225, 41.164]], "species": ["As", "As", "As", "Er", "Er", "Er", "Si", "Si", "Si", "Si", "Si", "Si", "Si", "Si", "Si", "Si", "Si", "Si", "Si", "Si", "Si", "Si", "Si", "Si", "Si", "Si", "Si", "Si", "Si", "Si", "Si", "Si", "Si", "Si", "Si", "Si", "Si", "Si", "Si", "Si", "Si", "Si", "Si", "Si", "Si", "Si", "Si", "Si", "Si", "Si", "Si", "Si", "Si", "Si", "Er", "Er", "Er", "As", "As", "As", "Er", "Er", "Er", "As", "As", "As", "Er", "Er", "Er", "As", "As", "As", "Er", "Er", "Er"], "cartesian_positions_angstrom": [[-3.836, 4.446, -15.294], [-5.759, 1.115, -15.294], [-1.913, 1.115, -15.294], [-1.914, 3.335, -13.574], [-3.837, 0.004, -13.574], [-5.76, 3.335, -13.574], [-5.757, -1.11, -11.503], [-1.91, 5.552, -11.504], [-3.834, 2.221, -11.504], [-1.91, 3.332, -10.587], [-3.833, 0.0, -10.587], [-5.756, 3.332, -10.588], [-1.918, 3.332, -8.244], [-3.84, 0.001, -8.244], [-5.764, 3.331, -8.244], [-3.841, 4.441, -7.465], [-5.763, 1.11, -7.465], [-1.917, 1.111, -7.465], [-1.923, 1.11, -5.104], [-3.846, -2.221, -5.104], [0.0, 4.442, -5.104], [0.0, 2.221, -4.318], [-1.923, -1.11, -4.318], [-3.846, 2.221, -4.318], [0.0, 2.221, -1.963], [-1.923, -1.11, -1.963], [-3.846, 2.221, -1.963], [-3.846, 0.0, -1.178], [0.0, 6.662, -1.178], [-1.923, 3.331, -1.178], [-3.846, 0.0, 1.178], [0.0, 6.662, 1.178], [-1.923, 3.331, 1.178], [-1.923, 1.11, 1.963], [-3.846, -2.221, 1.963], [0.0, 4.442, 1.963], [-1.923, 1.11, 4.318], [-3.846, -2.221, 4.318], [0.0, 4.442, 4.318], [0.0, 2.221, 5.104], [-1.923, -1.11, 5.104], [-3.846, 2.221, 5.104], [-3.852, 2.218, 7.463], [-1.926, 5.549, 7.463], [-5.774, -1.111, 7.463], [-5.775, 3.33, 8.237], [-1.93, 3.328, 8.237], [-3.85, -0.003, 8.237], [-1.937, 3.33, 10.58], [-0.014, -0.001, 10.58], [-3.86, -0.002, 10.58], [-1.938, 1.107, 11.49], [-0.014, 4.438, 11.49], [-3.861, -2.224, 11.49], [-1.937, 3.328, 13.564], [-0.013, -0.004, 13.564], [-3.86, -0.004, 13.564], [-3.859, 2.218, 15.284], [-1.936, -1.113, 15.284], [-0.013, 2.218, 15.284], [-3.859, -2.223, 17.066], [-0.012, 4.439, 17.066], [-1.936, 1.108, 17.066], [-1.936, 3.329, 18.815], [-3.859, -0.002, 18.815], [-0.013, -0.002, 18.815], [-0.013, 2.219, 20.578], [-1.937, -1.113, 20.578], [-3.86, 2.219, 20.578], [-3.86, -2.222, 22.341], [-0.014, 4.44, 22.341], [-1.937, 1.109, 22.341], [-1.937, 3.33, 24.089], [-3.86, -0.001, 24.089], [-0.014, -0.001, 24.089]]}, "structure_relaxed_in_r2scan": {"lattice_angstrom": [[0.0, 6.662, 0.0], [-5.77, -3.331, 0.0], [0.002, -2.239, 40.902]], "species": ["As", "As", "As", "Er", "Er", "Er", "Si", "Si", "Si", "Si", "Si", "Si", "Si", "Si", "Si", "Si", "Si", "Si", "Si", "Si", "Si", "Si", "Si", "Si", "Si", "Si", "Si", "Si", "Si", "Si", "Si", "Si", "Si", "Si", "Si", "Si", "Si", "Si", "Si", "Si", "Si", "Si", "Si", "Si", "Si", "Si", "Si", "Si", "Si", "Si", "Si", "Si", "Si", "Si", "Er", "Er", "Er", "As", "As", "As", "Er", "Er", "Er", "As", "As", "As", "Er", "Er", "Er", "As", "As", "As", "Er", "Er", "Er"], "cartesian_positions_angstrom": [[-3.845, 4.448, -15.225], [-5.769, 1.116, -15.225], [-1.922, 1.116, -15.225], [-1.914, 3.332, -13.587], [-3.837, 0.001, -13.587], [-5.76, 3.332, -13.587], [-5.76, -1.11, -11.504], [-1.914, 5.552, -11.505], [-3.837, 2.221, -11.504], [-1.906, 3.326, -10.592], [-3.829, -0.005, -10.592], [-5.752, 3.326, -10.592], [-1.922, 3.332, -8.246], [-3.845, 0.002, -8.246], [-5.768, 3.333, -8.246], [-3.84, 4.44, -7.466], [-5.764, 1.109, -7.466], [-1.918, 1.109, -7.466], [-1.923, 1.11, -5.104], [-3.846, -2.221, -5.104], [0.0, 4.442, -5.104], [0.0, 2.221, -4.318], [-1.923, -1.11, -4.318], [-3.846, 2.221, -4.318], [0.0, 2.221, -1.963], [-1.923, -1.11, -1.963], [-3.846, 2.221, -1.963], [-3.846, 0.0, -1.178], [0.0, 6.662, -1.178], [-1.923, 3.331, -1.178], [-3.846, 0.0, 1.178], [0.0, 6.662, 1.178], [-1.923, 3.331, 1.178], [-1.923, 1.11, 1.963], [-3.846, -2.221, 1.963], [0.0, 4.442, 1.963], [-1.923, 1.11, 4.318], [-3.846, -2.221, 4.318], [0.0, 4.442, 4.318], [0.0, 2.221, 5.104], [-1.923, -1.11, 5.104], [-3.846, 2.221, 5.104], [-3.854, 2.222, 7.473], [-1.93, 5.553, 7.473], [-5.777, -1.109, 7.473], [-5.773, 3.33, 8.261], [-1.926, 3.33, 8.26], [-3.85, -0.002, 8.26], [-1.946, 3.337, 10.615], [-0.022, 0.006, 10.615], [-3.869, 0.006, 10.615], [-1.938, 1.112, 11.533], [-0.015, 4.443, 11.533], [-3.862, -2.219, 11.533], [-1.943, 3.333, 13.633], [-0.02, 0.002, 13.633], [-3.866, 0.002, 13.632], [-3.859, 2.219, 15.281], [-1.936, -1.112, 15.281], [-0.012, 2.219, 15.281], [-3.86, -2.222, 17.051], [-0.014, 4.44, 17.051], [-1.937, 1.109, 17.051], [-1.932, 3.327, 18.76], [-3.855, -0.004, 18.76], [-0.009, -0.004, 18.76], [-0.006, 2.215, 20.493], [-1.93, -1.116, 20.493], [-3.853, 2.215, 20.493], [-3.85, -2.228, 22.225], [-0.004, 4.434, 22.225], [-1.927, 1.103, 22.225], [-1.921, 3.32, 23.925], [-3.844, -0.012, 23.925], [0.002, -0.011, 23.925]]}}, {"contact_face": "(111)", "contact_strains_percent": [-5.3, -5.3], "area_angstrom2": 38.4, "formula": "As12Er15Si48", "electron_barrier_eV": 0.02, "hole_barrier_eV": 1.09, "interface_energy_J_per_m2": 0.35, "k_mesh": [6, 6, 1], "largest_force_eV_per_angstrom": 0.056, "relaxation_settled": true, "thickest_mixed_layer_angstrom": 0.0, "contact_atoms": 27, "contact_atoms_over_3.6_angstrom_from_the_semiconductors": 21, "structure_from_the_learned_potential": {"lattice_angstrom": [[0.0, 6.662, 0.0], [-5.77, -3.331, 0.0], [1.89, 3.323, 40.735]], "species": ["As", "As", "As", "Er", "Er", "Er", "Si", "Si", "Si", "Si", "Si", "Si", "Si", "Si", "Si", "Si", "Si", "Si", "Si", "Si", "Si", "Si", "Si", "Si", "Si", "Si", "Si", "Si", "Si", "Si", "Si", "Si", "Si", "Si", "Si", "Si", "Si", "Si", "Si", "Si", "Si", "Si", "Si", "Si", "Si", "Si", "Si", "Si", "Si", "Si", "Si", "Si", "Si", "Si", "Er", "Er", "Er", "As", "As", "As", "Er", "Er", "Er", "As", "As", "As", "Er", "Er", "Er", "As", "As", "As", "Er", "Er", "Er"], "cartesian_positions_angstrom": [[-1.913, 3.331, -15.077], [-3.836, 0.0, -15.077], [-5.759, 3.331, -15.077], [-3.836, 4.442, -13.373], [-5.759, 1.111, -13.373], [-1.913, 1.111, -13.373], [-1.911, 5.553, -11.391], [-5.758, -1.109, -11.391], [-3.834, 2.222, -11.391], [-5.757, 3.333, -10.588], [-1.91, 3.333, -10.588], [-3.834, 0.002, -10.588], [-5.76, 3.332, -8.229], [-3.841, 0.002, -8.229], [-1.916, 3.33, -8.229], [-3.837, 4.443, -7.464], [-1.915, 1.108, -7.464], [-5.765, 1.111, -7.464], [-1.923, 1.11, -5.104], [-3.846, -2.221, -5.104], [0.0, 4.442, -5.104], [0.0, 2.221, -4.318], [-1.923, -1.11, -4.318], [-3.846, 2.221, -4.318], [0.0, 2.221, -1.963], [-1.923, -1.11, -1.963], [-3.846, 2.221, -1.963], [-3.846, 0.0, -1.178], [0.0, 6.662, -1.178], [-1.923, 3.331, -1.178], [-3.846, 0.0, 1.178], [0.0, 6.662, 1.178], [-1.923, 3.331, 1.178], [-1.923, 1.11, 1.963], [-3.846, -2.221, 1.963], [0.0, 4.442, 1.963], [-1.923, 1.11, 4.318], [-3.846, -2.221, 4.318], [0.0, 4.442, 4.318], [0.0, 2.221, 5.104], [-1.923, -1.11, 5.104], [-3.846, 2.221, 5.104], [-1.928, 5.548, 7.463], [-5.774, -1.112, 7.463], [-3.852, 2.218, 7.463], [-5.775, 3.33, 8.224], [-1.93, 3.328, 8.225], [-3.851, -0.003, 8.225], [-0.014, -0.002, 10.585], [-1.937, 3.329, 10.585], [-3.86, -0.002, 10.585], [-1.938, 1.108, 11.39], [-0.015, 4.439, 11.39], [-3.862, -2.223, 11.39], [-1.942, -1.113, 13.381], [-3.865, 2.218, 13.381], [-0.018, 2.218, 13.381], [-0.018, -0.004, 15.084], [-3.865, -0.004, 15.084], [-1.941, 3.327, 15.084], [-1.941, 1.105, 16.866], [-0.018, 4.436, 16.866], [-3.864, -2.226, 16.865], [-0.019, 2.215, 18.608], [-3.866, 2.215, 18.608], [-1.942, -1.116, 18.608], [-3.866, -0.006, 20.372], [-1.943, 3.325, 20.372], [-0.02, -0.006, 20.372], [-1.944, 1.103, 22.136], [-0.02, 4.434, 22.136], [-3.867, -2.228, 22.136], [-0.021, 2.213, 23.878], [-3.868, 2.213, 23.878], [-1.944, -1.118, 23.878]]}, "structure_relaxed_in_r2scan": {"lattice_angstrom": [[0.0, 6.662, 0.0], [-5.77, -3.331, 0.0], [1.841, 3.36, 40.493]], "species": ["As", "As", "As", "Er", "Er", "Er", "Si", "Si", "Si", "Si", "Si", "Si", "Si", "Si", "Si", "Si", "Si", "Si", "Si", "Si", "Si", "Si", "Si", "Si", "Si", "Si", "Si", "Si", "Si", "Si", "Si", "Si", "Si", "Si", "Si", "Si", "Si", "Si", "Si", "Si", "Si", "Si", "Si", "Si", "Si", "Si", "Si", "Si", "Si", "Si", "Si", "Si", "Si", "Si", "Er", "Er", "Er", "As", "As", "As", "Er", "Er", "Er", "As", "As", "As", "Er", "Er", "Er", "As", "As", "As", "Er", "Er", "Er"], "cartesian_positions_angstrom": [[-1.892, 3.319, -15.042], [-3.815, -0.012, -15.042], [-5.738, 3.318, -15.042], [-3.816, 4.429, -13.41], [-5.74, 1.098, -13.41], [-1.893, 1.098, -13.41], [-1.92, 5.554, -11.409], [-5.767, -1.108, -11.409], [-3.844, 2.223, -11.409], [-5.758, 3.329, -10.595], [-1.912, 3.329, -10.595], [-3.835, -0.002, -10.595], [-5.777, 3.339, -8.236], [-3.854, 0.008, -8.236], [-1.931, 3.338, -8.236], [-3.849, 4.446, -7.462], [-1.926, 1.115, -7.462], [-5.773, 1.115, -7.462], [-1.923, 1.11, -5.104], [-3.846, -2.221, -5.104], [0.0, 4.442, -5.104], [0.0, 2.221, -4.318], [-1.923, -1.11, -4.318], [-3.846, 2.221, -4.318], [0.0, 2.221, -1.963], [-1.923, -1.11, -1.963], [-3.846, 2.221, -1.963], [-3.846, 0.0, -1.178], [0.0, 6.662, -1.178], [-1.923, 3.331, -1.178], [-3.846, 0.0, 1.178], [0.0, 6.662, 1.178], [-1.923, 3.331, 1.178], [-1.923, 1.11, 1.963], [-3.846, -2.221, 1.963], [0.0, 4.442, 1.963], [-1.923, 1.11, 4.318], [-3.846, -2.221, 4.318], [0.0, 4.442, 4.318], [0.0, 2.221, 5.104], [-1.923, -1.11, 5.104], [-3.846, 2.221, 5.104], [-1.92, 5.547, 7.467], [-5.766, -1.115, 7.467], [-3.843, 2.216, 7.467], [-5.761, 3.323, 8.246], [-1.914, 3.323, 8.246], [-3.838, -0.008, 8.246], [-0.006, -0.001, 10.611], [-1.93, 3.33, 10.611], [-3.853, -0.001, 10.611], [-1.921, 1.104, 11.436], [0.002, 4.435, 11.436], [-3.844, -2.228, 11.436], [-1.946, -1.105, 13.457], [-3.869, 2.226, 13.457], [-0.023, 2.226, 13.457], [-0.023, 0.005, 15.092], [-3.869, 0.005, 15.092], [-1.946, 3.336, 15.092], [-1.947, 1.115, 16.862], [-0.023, 4.446, 16.862], [-3.87, -2.217, 16.862], [-0.03, 2.228, 18.552], [-3.876, 2.228, 18.552], [-1.953, -1.104, 18.552], [-3.881, 0.009, 20.278], [-1.958, 3.34, 20.278], [-0.034, 0.009, 20.278], [-1.963, 1.122, 22.0], [-0.04, 4.453, 22.0], [-3.886, -2.21, 22.0], [-0.047, 2.236, 23.69], [-3.894, 2.235, 23.69], [-1.97, -1.096, 23.69]]}}], "notes_on_the_results": {"notes": ["at electron barriers under 0.11 eV the Fermi level is inside r²SCAN's own conduction band, whose electrons may hold the barrier up", "the search could add or remove atoms at the chemical potentials given, as if from a reservoir, and the interface energy includes what that gained; had the two crystals been their only source, with pure elements left over, the same cells would give 1.37 J/m², or less if those elements reacted in turn"]}, "run_times": ["structure search with the learned potential PET-MAD, 3 runs (75 to 175 atoms): 267 to 874 s each on 16 vCPUs (AMD EPYC, Intel Xeon).", "r²SCAN relaxation in our DFT code, 2 runs (75 atoms): 31 to 46 s each on 16 vCPUs (AMD EPYC).", "r²SCAN single point in our DFT code (75 atoms): 208 s on 16 vCPUs (AMD EPYC).", "r²SCAN single point in our DFT code (75 atoms): 90 s on 16 vCPUs (AMD EPYC)."]}